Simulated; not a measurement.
{"formula": "LaOBr", "space_group": "P4/nmm", "property": "electric field gradients and quadrupole couplings", "method": {"name": "r²SCAN", "program": "dft", "known_error": "In our tests on 74 crystals, 83 quadrupole couplings of various elements lay typically 10% from the measured ones, and within 25% four times in five, though small ones can be far off."}, "notes": ["The gradients are for atoms at rest. Vzz is the tensor's principal value of largest size. A coupling is the size of eQVzz/h, for the isotope's tabulated quadrupole moment Q (Stone, IAEA, INDC(NDS)-0833, 2021).", "The remaining notes are on the crystal's structure and ground state.", "The gap in r²SCAN is typically 20 to 30% too narrow, by our tests."], "structure": {"origin_choice": 2, "cell": {"a": 4.142, "c": 7.647}, "sites": [["La", "2c", 0.25, 0.25, 0.1572], ["O", "2a", 0.75, 0.25, 0], ["Br", "2c", 0.25, 0.25, 0.6427]], "relaxed_in": "r²SCAN", "starting_structure": "a measured one from the Crystallography Open Database"}, "values": {"sites": {"La": {"Vzz_1e21_V_per_m2": 10.6, "asymmetry": 0.0, "isotope": "139La", "quadrupole_coupling_size_MHz": 52.7, "highest_NQR_line_MHz": 11.3}, "O": {"Vzz_1e21_V_per_m2": 0.173, "asymmetry": 0.0, "isotope": "17O", "quadrupole_coupling_size_MHz": 0.107, "highest_NQR_line_MHz": 0.032}, "Br": {"Vzz_1e21_V_per_m2": -2.66, "asymmetry": 0.0, "Vzz_axis": "along c", "isotope": "79Br", "quadrupole_coupling_size_MHz": 19.8, "highest_NQR_line_MHz": 9.91}}}, "ground_state": {"method": "r²SCAN", "program": "dft", "energy_above_hull_meV_per_atom": 0, "magnetic_order": "none"}, "notes_on_the_results": {"notes": ["By Löwdin's projections, Br's p orbital along the axis of Vzz holds 1.83 electrons, and the two across it 1.81 each on average. These counts move charge from anions to cations, so they compare only between sites with like neighbours, and to about 0.03 electron. In our tests an imbalance of under 0.2 electron followed the gradient poorly."]}, "run_times": {"this_property": ["r²SCAN single point with electric field gradients (6 atoms, 294 k-points): 6 s on 4 vCPUs (AMD EPYC).", "r²SCAN single point (6 atoms, 294 k-points): 7 s on 4 vCPUs (AMD EPYC).", "Together these used 52 vCPU-seconds."]}}